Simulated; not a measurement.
{"formula": "Y2Mn17C3", "space_group": "R3", "property": "electric field gradients and quadrupole couplings", "method": {"name": "r²SCAN", "program": "dft", "known_error": "In our tests on 74 crystals, none a known magnet or with a U, 83 quadrupole couplings lay typically 10% from the measured ones, but small ones can be far off, and in four salts with nearly degenerate d orbitals Fe's Mössbauer splittings were mostly 1.6 to 3 times too large."}, "notes": ["The gradients are for atoms at rest. Vzz is the tensor's principal value of largest size. A coupling is the size of eQVzz/h, for the isotope's tabulated quadrupole moment Q (Stone, IAEA, INDC(NDS)-0833, 2021). A site's number counts its element's sites in the structure's order.", "The gradients are those of the magnetic state, whose order, uneven filling of the orbitals or slight distortion can give a site a gradient or an asymmetry that the structure's symmetry forbids. Where it makes a site's atoms differ, the largest is given. An NQR line leaves out the hyperfine field of that order, which would split it.", "The remaining notes are on the crystal's structure and ground state.", "A non-collinear magnetic order, of which none was calculated, may be lower.", "r²SCAN can give a metal moments that are too large, or that the real one lacks, and can choose the wrong order.", "r²SCAN's large moments on Mn made several metals' volumes over 5% too large in our tests."], "caution": "Some of these results are doubtful; see the notes after them.", "structure": {"cell": {"a": 8.908, "c": 13.314}, "sites": [["Y", "3a", 0, 0, 0], ["Y", "3a", 0, 0, 0.3226], ["Mn", "3a", 0, 0, 0.5576], ["Mn", "3a", 0, 0, 0.7554], ["Mn", "9b", 0.0025, 0.4995, 0.8108], ["Mn", "9b", 0.0027, 0.2806, 0.6594], ["Mn", "9b", 0.0499, 0.6693, 0.3266], ["Mn", "9b", 0.1648, 0.3361, 0.847], ["Mn", "9b", 0.1739, 0.8245, 0.4948], ["C", "9b", 0.0002, 0.4963, 0.6629]], "relaxed_in": "r²SCAN", "starting_structure": "a calculated one from the Alexandria database"}, "values": {"sites": {"Y1": {"Vzz_1e21_V_per_m2": 7.92, "asymmetry": 0.0}, "Y2": {"Vzz_1e21_V_per_m2": 7.87, "asymmetry": 0.0}, "Mn1": {"Vzz_1e21_V_per_m2": 0.48, "asymmetry": 0.0, "Vzz_axis": "along c (towards a neighbouring Mn)", "isotope": "55Mn", "quadrupole_coupling_size_MHz": 3.82, "highest_NQR_line_MHz": 1.15}, "Mn2": {"Vzz_1e21_V_per_m2": -0.34, "asymmetry": 0.0, "Vzz_axis": "along c (towards a neighbouring Mn)", "isotope": "55Mn", "quadrupole_coupling_size_MHz": 2.67, "highest_NQR_line_MHz": 0.802}, "Mn3": {"Vzz_1e21_V_per_m2": 5.79, "asymmetry": 0.87, "Vzz_axis": "at right angles to c", "isotope": "55Mn", "quadrupole_coupling_size_MHz": 46.2, "highest_NQR_line_MHz": 12.5}, "Mn4": {"Vzz_1e21_V_per_m2": 5.43, "asymmetry": 0.71, "Vzz_axis": "at 88° to its shortest bond (to C)", "isotope": "55Mn", "quadrupole_coupling_size_MHz": 43.3, "highest_NQR_line_MHz": 12.0}, "Mn5": {"Vzz_1e21_V_per_m2": -4.26, "asymmetry": 0.57, "Vzz_axis": "towards a neighbouring C", "isotope": "55Mn", "quadrupole_coupling_size_MHz": 34.0, "highest_NQR_line_MHz": 9.65}, "Mn6": {"Vzz_1e21_V_per_m2": 4.35, "asymmetry": 0.86, "Vzz_axis": "at right angles to c", "isotope": "55Mn", "quadrupole_coupling_size_MHz": 34.7, "highest_NQR_line_MHz": 9.39}, "Mn7": {"Vzz_1e21_V_per_m2": 3.49, "asymmetry": 0.63, "Vzz_axis": "at 49° to its shortest bond (to Mn)", "isotope": "55Mn", "quadrupole_coupling_size_MHz": 27.8, "highest_NQR_line_MHz": 7.83}, "C": {"Vzz_1e21_V_per_m2": 0.89, "asymmetry": 0.82}}}, "ground_state": {"method": "r²SCAN", "program": "dft", "energy_above_hull_meV_per_atom": 26, "magnetic_order": "ferrimagnetic", "kind_of_order_is_decided_in_this_method": false}, "notes_on_the_results": {"notes": ["By Löwdin's projections, Mn3's d orbitals hold 5.64 electrons, and dxy + dx²−y² − (dxz + dyz)/2 − dz² is +0.09, with z along the axis of Vzz; Mn4's d orbitals hold 5.79 electrons, and dxy + dx²−y² − (dxz + dyz)/2 − dz² is +0.13, with z along the axis of Vzz; Mn6's d orbitals hold 5.64 electrons, and dxy + dx²−y² − (dxz + dyz)/2 − dz² is −0.03, with z along the axis of Vzz. These counts move charge from anions to cations, so they compare only between sites with like neighbours, and to about 0.03 electron. A positive imbalance makes Vzz more positive, but uneven p orbitals, which aren't counted, often outweigh it.", "At Y1, Y2 and C, a coarser mesh of k-points may change the gradient by up to a quarter, or by 0.04 × 10²¹ V/m² where it is small.", "Where the asymmetry is near 1, Vzz's sign and axis say little.", "The remaining notes are on the crystal's structure and ground state.", "The crystal's structure is within 0.1 Å of space group R3m.", "The crystal's relaxation began in space group R-3m with 22 atoms in the primitive cell, and didn't keep that symmetry.", "The magnetic order is undecided, since the runs disagree on how the lowest states rank.", "Against the structure on which the magnetic orders were first compared, the lowest one's relaxation strains the crystal by up to 2.0% and shifts atoms by up to 0.15 Å."]}, "run_times": {"this_property": ["r²SCAN single point with electric field gradients, 2 runs (22 atoms, spin-polarised): 5.3 min (400 k-points) and 6.6 min (686 k-points) on 16 vCPUs (Intel Xeon).", "r²SCAN single point (22 atoms, 400 k-points, spin-polarised): 3.3 min on 16 vCPUs (AMD EPYC).", "Together these used 4.1 vCPU-hours."]}}